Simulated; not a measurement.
{"formula": "Rb5NbS4Cl2", "space_group": "Amm2", "property": "electric field gradients and quadrupole couplings", "method": {"name": "r²SCAN+rVV10", "program": "dft", "known_error": "In our tests on 74 crystals, 83 quadrupole couplings of various elements lay typically 10% from the measured ones, and within 25% four times in five, though small ones can be far off."}, "notes": ["The gradients are for atoms at rest. Vzz is the tensor's principal value of largest size. A coupling is the size of eQVzz/h, for the isotope's tabulated quadrupole moment Q (Stone, IAEA, INDC(NDS)-0833, 2021). A site's number counts its element's sites in the structure's order.", "The remaining notes are on the crystal's structure and ground state.", "The gap in r²SCAN+rVV10 is typically 20 to 30% too narrow, by our tests."], "caution": "Some of these results are doubtful; see the notes after them.", "values": {"sites": {"Rb1": {"Vzz_1e21_V_per_m2": 2.55, "asymmetry": 0.32, "isotope": "87Rb", "quadrupole_coupling_size_MHz": 8.24, "highest_NQR_line_MHz": 4.19}, "Rb2": {"Vzz_1e21_V_per_m2": 4.95, "asymmetry": 0.72, "isotope": "87Rb", "quadrupole_coupling_size_MHz": 16.0, "highest_NQR_line_MHz": 8.65}, "Nb": {"Vzz_1e21_V_per_m2": 1.33, "asymmetry": 0.98, "isotope": "93Nb", "quadrupole_coupling_size_MHz": 10.3, "highest_NQR_line_MHz": 1.57}, "S1": {"Vzz_1e21_V_per_m2": -0.94, "asymmetry": 0.8, "isotope": "33S", "quadrupole_coupling_size_MHz": 1.57, "highest_NQR_line_MHz": 0.865}, "S2": {"Vzz_1e21_V_per_m2": -0.82, "asymmetry": 0.01, "isotope": "33S", "quadrupole_coupling_size_MHz": 1.37, "highest_NQR_line_MHz": 0.685}, "Cl": {"Vzz_1e21_V_per_m2": -1.77, "asymmetry": 0.03, "Vzz_axis": "along c", "isotope": "35Cl", "quadrupole_coupling_size_MHz": 3.49, "highest_NQR_line_MHz": 1.75}}}, "structure": {"cell": {"a": 9.87, "b": 10.962, "c": 7.719}, "sites": [["Rb", "2a", 0, 0, 0], ["Rb", "8f", 0.2581, 0.1918, 0.4778], ["Nb", "2b", 0.5, 0, 0.9585], ["S", "4c", 0.3097, 0, 0.1283], ["S", "4e", 0.5, 0.1652, 0.7802], ["Cl", "4d", 0, 0.2291, 0.7318]], "relaxed_in": "r²SCAN+rVV10", "starting_structure": "a calculated one from the Alexandria database"}, "ground_state": {"method": "r²SCAN+rVV10", "program": "dft", "energy_above_hull_meV_per_atom": 61, "magnetic_order": "none"}, "notes_on_the_results": {"notes": ["Among the atoms of Cl, Vzz lies along 2 different directions.", "By Löwdin's projections, Cl's p orbital along the axis of Vzz holds 1.95 electrons, and the two across it 1.94 each on average. These counts move charge from anions to cations, so they compare only between sites with like neighbours, and to about 0.03 electron. In our tests an imbalance of under 0.2 electron followed the gradient poorly.", "Where the asymmetry is near 1, Vzz's sign and axis say little."]}, "run_times": {"this_property": ["r²SCAN+rVV10 single point with electric field gradients (12 atoms, 96 k-points): 54 s on 4 vCPUs (Intel Xeon).", "r²SCAN+rVV10 single point (12 atoms, 96 k-points): 70 s on 4 vCPUs (Intel Xeon).", "Together these used 8.3 vCPU-minutes."]}}